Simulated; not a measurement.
{"formula": "LaSc2Ag", "space_group": "P4mm", "property": "electric field gradients and quadrupole couplings", "method": {"name": "r²SCAN", "program": "dft", "known_error": "In our tests on 74 crystals, none a known magnet or with a U, 83 quadrupole couplings lay typically 10% from the measured ones, but small ones can be far off, and in four salts with nearly degenerate d orbitals Fe's Mössbauer splittings were mostly 1.6 to 3 times too large."}, "notes": ["The gradients are for atoms at rest. Vzz is the tensor's principal value of largest size. A coupling is the size of eQVzz/h, for the isotope's tabulated quadrupole moment Q (Stone, IAEA, INDC(NDS)-0833, 2021). A site's number counts its element's sites in the structure's order.", "The gradients are those of the magnetic state, whose order, uneven filling of the orbitals or slight distortion can give a site a gradient or an asymmetry that the structure's symmetry forbids. Where it makes a site's atoms differ, the largest is given. An NQR line leaves out the hyperfine field of that order, which would split it.", "The remaining notes are on the crystal's structure and ground state.", "r²SCAN can give a metal moments that are too large, or that the real one lacks, and can choose the wrong order."], "caution": "Some of these results are doubtful; see the notes after them.", "values": {"sites": {"La": {"Vzz_1e21_V_per_m2": -18.2, "asymmetry": 0.0, "isotope": "139La", "quadrupole_coupling_size_MHz": 90.9, "highest_NQR_line_MHz": 19.5}, "Sc1": {"Vzz_1e21_V_per_m2": 1.97, "asymmetry": 0.0, "Vzz_axis": "along c", "isotope": "45Sc", "quadrupole_coupling_size_MHz": 10.5, "highest_NQR_line_MHz": 2.24}, "Sc2": {"Vzz_1e21_V_per_m2": -0.25, "asymmetry": 0.0, "Vzz_axis": "along c", "isotope": "45Sc", "quadrupole_coupling_size_MHz": 1.32, "highest_NQR_line_MHz": 0.283}, "Ag": {"Vzz_1e21_V_per_m2": -7.23, "asymmetry": 0.0}}}, "structure": {"cell": {"a": 3.453, "c": 8.685}, "sites": [["La", "1a", 0, 0, 0], ["Sc", "1a", 0, 0, 0.4437], ["Sc", "1b", 0.5, 0.5, 0.6861], ["Ag", "1b", 0.5, 0.5, 0.2675]], "relaxed_in": "r²SCAN", "starting_structure": "a calculated one from the Alexandria database"}, "ground_state": {"method": "r²SCAN", "program": "dft", "energy_above_hull_meV_per_atom": 58, "magnetic_order": "ferromagnetic", "kind_of_order_is_decided_in_this_method": false}, "notes_on_the_results": {"notes": ["At La and Ag, a coarser mesh of k-points may change the gradient by up to a quarter, or by 0.04 × 10²¹ V/m² where it is small.", "The remaining notes are on the crystal's structure and ground state.", "The magnetic order is undecided, since the lowest states are too close to rank with confidence."]}, "run_times": {"this_property": ["r²SCAN single point with electric field gradients, 2 runs (4 atoms, spin-polarised): 1.8 min (3,888 k-points) and 4.5 min (9,216 k-points) on 16 vCPUs (Intel Xeon)."]}}